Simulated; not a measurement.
{"formula": "Fe2Rh6Pd", "space_group": "C2/m", "property": "plasma frequency and Fermi velocity", "method": {"name": "r²SCAN", "program": "The DFT code and BoltzTraP2 26.3.1", "known_error": "In our tests on 28 metals, its plasma frequencies missed the measured ones by 13% in the median and were mostly too high, most of all in the magnets Fe and FeSn, at 1.7 and 2.6 times the measured."}, "notes": ["BoltzTraP2 interpolated the bands from 3989 irreducible k-points. The sums over the Fermi surface are at 300 K, without spin–orbit coupling. The plasma frequency is Drude's, unscreened. All electrons are taken to have one mean free path λ, which isn't calculated. Correlations that make electrons heavier are left out.", "These are the figures of the magnetic order that is given, and can change much with that order.", "The remaining notes are on the crystal's structure and ground state.", "r²SCAN puts the magnetic metals Cr, Fe and Co too low in energy beside many of their compounds, so one that has been made can seem unstable, most of all where that element is among its competing phases.", "r²SCAN can give a metal moments that are too large, or that the real one lacks, and can choose the wrong order."], "values": {"plasma_frequency_eV": 2.71, "rms_fermi_velocity_1e5_m_per_s": 1.95, "resistivity_times_mean_free_path_1e-16_ohm_m2": 14.3, "lowest_plasma_frequency_eV": 2.44, "highest_plasma_frequency_eV": 3.03, "resistivity_times_mean_free_path_along_best_axis_1e-16_ohm_m2": 11.5, "resistivity_times_mean_free_path_along_worst_axis_1e-16_ohm_m2": 17.6}, "structure": {"cell": {"a": 8.417, "b": 3.805, "c": 8.034, "beta": 107.66}, "sites": [["Fe", "4i", 0.3311, 0, 0.7774], ["Rh", "4i", 0.0006, 0, 0.3342], ["Rh", "4i", 0.3321, 0, 0.4453], ["Rh", "4i", 0.3346, 0, 0.1161], ["Pd", "2a", 0, 0, 0]], "relaxed_in": "r²SCAN", "starting_structure": "a calculated one from the Alexandria database"}, "ground_state": {"method": "r²SCAN", "program": "dft", "energy_above_hull_meV_per_atom": 67, "magnetic_order": "antiferromagnetic"}, "notes_on_the_results": {"notes": ["The plasma frequency is 3.03 eV along b, 2.63 at 2° from the normal to the bc plane and 2.44 at 2° from c, with a root mean square of 2.71. On their own k-mesh, these sums have 1.01 states per eV and atom at the Fermi level.", "The resistivity times λ is 11.5 × 10⁻¹⁶ Ω m² along b, 15.3 at 4° from the normal to the bc plane and 17.6 at 4° from c, with a harmonic mean of 14.3."]}, "run_times": {"this_property": ["r²SCAN single point with band energies, 16 runs (9 atoms, 768 k-points, spin-polarised): from 27 s (bands at 164 k-points) to 85 s (bands at 518 k-points) on 16 vCPUs, summing to 11 min.", "BoltzTraP2, band interpolation and Boltzmann transport, 3 runs (9 atoms, 18 bands): from 6 s (164 irreducible k-points) to 12 s (1,214 irreducible k-points) on 4 vCPUs (AMD EPYC), summing to 25 s.", "BoltzTraP2, band interpolation and Boltzmann transport (9 atoms, 18 bands, 3,989 irreducible k-points): 53 s on 32 vCPUs (AMD EPYC).", "Together these used 3.4 vCPU-hours."]}}